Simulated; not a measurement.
{"formula": "CaAc3Mn4O12", "space_group": "Amm2", "property": "relaxed structure and formation energy", "method": {"name": "r²SCAN+U (U = 1.7 eV on Mn)", "program": "dft", "known_error": "On oxides and halides with a U in our tests, it missed measured formation enthalpies by 0.03 eV per atom and volumes by 1% on average."}, "notes": ["A learned potential took the relaxation's first steps, and DFT finished it. No distortion of lower symmetry was looked for, except any that an order of spins or orbitals brings, so the crystal may be unstable against one.", "The values with spin–orbit coupling rest on a further run, with no atom moved and the spins started along c. All the others leave it out.", "The hull is built from a list of measured and predicted phases of these elements, in the same method. Most of those were relaxed by a learned potential and then loosely by DFT, which in a few left the potential's cell as it was.", "The energies of the metals with a U, and of O₂, F₂ and Cl₂, each have a shift that is fitted to measured formation enthalpies.", "The states at the Fermi level are averaged over about 0.1 eV.", "A label such as Ac1 counts that element's sites, in the structure's order.", "The formation energy is relative to fcc Ca, Mn's fitted energy, fcc Ac and O₂'s fitted energy.", "Our list of phases has no other structure of this formula, so none was compared.", "Actinium has no stable isotope, so this crystal is radioactive.", "r²SCAN+U can choose the wrong magnetic order, or give one to a crystal that really has none."], "caution": "Some of these results are doubtful; see the notes after them.", "structure": {"cell": {"a": 7.851, "b": 7.826, "c": 7.875}, "sites": [["Ca", "2a", 0, 0, -0.0008], ["Mn", "8f", 0.2454, 0.2498, 0.2416], ["Ac", "2a", 0, 0, 0.4944], ["Ac", "2b", 0.5, 0, 0.4885], ["Ac", "2b", 0.5, 0, 0.9895], ["O", "4c", 0.2181, 0, 0.7557], ["O", "4c", 0.2785, 0, 0.2354], ["O", "4d", 0, 0.2151, 0.2323], ["O", "4e", 0.5, 0.2243, 0.7416], ["O", "8f", 0.2513, 0.2388, 0.4916]], "relaxed_in": "r²SCAN+U (U = 1.7 eV on Mn)", "before_relaxation": {"source": "a guess, made by putting other elements into another crystal's structure, and relaxing or resizing it with learned potentials", "space_group": "Amm2", "cell": {"a": 7.816, "b": 7.818, "c": 7.863}, "sites": [["Ca", "2a", 0, 0, 0], ["Mn", "8f", 0.2453, 0.2498, 0.2414], ["Ac", "2a", 0, 0, 0.4941], ["Ac", "2b", 0.5, 0, 0.4894], ["Ac", "2b", 0.5, 0, 0.9898], ["O", "4c", 0.2209, 0, 0.7525], ["O", "4c", 0.2762, 0, 0.237], ["O", "4d", 0, 0.2172, 0.2323], ["O", "4e", 0.5, 0.2261, 0.7419], ["O", "8f", 0.2508, 0.2412, 0.4914]]}}, "values": {"formation_energy_eV_per_atom": -2.91, "energy_above_hull_meV_per_atom": 0, "band_gap_eV": 0.0, "states_at_fermi_level_per_eV_per_atom": 0.08, "unenhanced_sommerfeld_coefficient_mJ_per_K2_per_mol_of_atoms": 0.19, "density_g_per_cm3": 7.78, "volume_Å3_per_atom": 12.1, "magnetic_order": "ferromagnetic", "kind_of_order_is_decided_in_this_method": false, "net_moment_μB_per_formula_unit": 15.0, "formation_energy_with_spin_orbit_eV_per_atom": -2.906, "band_gap_with_spin_orbit_eV": 0.0, "states_at_fermi_level_with_spin_orbit_per_eV_per_atom": 0.08, "dimensions_of_bonding": 3, "is_polar": true, "nearest_neighbours_Å": {"Mn–O": 1.95, "Ca–O": 2.49, "Ac–O": 2.6}, "neighbours": {"Ca": "12 O at 2.49 to 3.06 Å [CaO₁₂ cuboctahedron]", "Mn": "6 O (1 at 1.95, 4 at 1.97 and 1 at 2.01 Å) [MnO₆ octahedron]", "Ac1, Ac2 and Ac3": "12 O at 2.60 to 3.05 Å [AcO₁₂ cuboctahedron]", "O1 and O5": "2 Mn at 1.97 Å (166 to 174° apart), 1 Ca at 2.57 to 2.84 Å and 3 Ac at 2.68 to 3.05 Å", "O2": "2 Mn at 1.97 Å (165° apart), 3 Ac (1 at 2.60, 1 at 2.65 and 1 at 2.99 Å) and 1 Ca at 2.87 Å", "O3": "2 Mn at 1.95 Å (163° apart), 2 Ca at 2.49 and 3.06 Å and 2 Ac at 2.66 and 2.91 Å", "O4": "2 Mn at 2.01 Å (168° apart) and 4 Ac at 2.63 to 2.93 Å"}, "shortest_distances_of_other_pairs_Å": {"Ca–Mn": 3.34, "Mn–Ac": 3.37, "Mn–Mn": 3.85, "Ca–Ac": 3.9, "Ac–Ac": 3.91}, "lowest_mixture_of_other_formulas": [{"formula": "AcMnO3", "space_group": "R-3c", "share_of_atoms": 0.5, "formation_energy_eV_per_atom": -3.02, "structure_is_by_analogy": true}, {"formula": "CaAcMn2O6", "space_group": "Pmn2_1", "share_of_atoms": 0.5, "formation_energy_eV_per_atom": -2.788, "structure_is_by_analogy": true}], "energy_above_that_mixture_meV_per_atom": -5}, "notes_on_the_results": {"notes": ["Through its 12 O, Ca shares faces with 8 Mn and 6 Ac, and corners with 4 Ca and 8 Ac. Through its 6 O, Mn shares faces with 2 Ca and 6 Ac, and corners with 6 Mn (Mn–O–Mn 163 to 174°). Through its 12 O, Ac1 shares faces with 4 Ca, 8 Mn and 2 Ac, and corners with 12 Ac. Through its 12 O, Ac2 shares faces with 8 Mn and 6 Ac, and corners with 8 Ca and 4 Ac. Through its 12 O, Ac3 shares faces with 2 Ca, 8 Mn and 4 Ac, and corners with 12 Ac.", "The relaxed crystal is itself among the listed phases, one built by analogy with a form of CaNd₃Mn₄O₁₂.", "Occupations of the d shells' natural orbitals, out of 1 for each spin, with U = 1.7 eV on Mn: Mn, majority 1.00, 0.99 × 2, 0.71, 0.69 and minority 0.20 × 2, 0.09, 0.08 × 2.", "The electrons with a U may settle in several states, and this is the lowest that a search found in this cell.", "The crystal comes out as a metal with its U, which suits insulators: a U favours moments, and an order of charges or orbitals that would open a gap can be missed."]}, "run_times": {"relaxation_and_ground_state": ["The learned potential PET-OMat, first guess at the structure, which DFT may not use (20 atoms): 15 s on 4 vCPUs (AMD EPYC).", "r²SCAN+U single point, 12 runs (20 atoms, 32 k-points, spin-polarised): from 43 s (light settings) to 2.0 min on 4 vCPUs (Intel Xeon), summing to 17 min.", "r²SCAN+U single point, 21 runs (spin-polarised): from 40 s (20 atoms, 108 k-points, light settings) to 4.5 min (40 atoms, 200 k-points) on 16 vCPUs, summing to 27 min.", "r²SCAN+U search for the lowest filling of the orbitals, 2 runs (20 atoms, 16 k-points, spin-polarised, light settings): 28 s to 2.2 min each on 4 vCPUs (Intel Xeon).", "r²SCAN+U relaxation, 4 runs (spin-polarised): from 5.8 min (20 atoms, 150 k-points, 7 steps) to 25 min (40 atoms, 200 k-points, 5 steps) on 16 vCPUs (Intel Xeon), summing to 58 min.", "r²SCAN+U single point with band energies, 2 runs (20 atoms, 392 k-points, spin-polarised): 2.6 min (bands at 12 k-points) and 4.9 min (bands at 154 k-points) on 16 vCPUs (Intel Xeon).", "r²SCAN+U single point with density of states (20 atoms, 72 k-points, 576-point k-mesh for the density of states, spin-polarised): 58 s on 16 vCPUs (AMD EPYC).", "r²SCAN+U+SOC single point with density of states (20 atoms, 72 k-points, 576-point k-mesh for the density of states): 11 min on 16 vCPUs (Intel Xeon).", "Together these used 29 vCPU-hours."]}}